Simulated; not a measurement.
{"formula": "K2NaAlP2", "space_group": "Ibam", "property": "lattice thermal conductivity", "of": {"temperature_K": 600}, "method": {"name": "the phonons' Boltzmann equation with three-phonon, four-phonon and isotope scattering, and wave-like tunnelling between branches, on forces from r²SCAN+rVV10", "program": "The DFT code, phono3py 4.13 and FourPhonon 1.3, with our own scripts for the force constants", "known_error": "In our tests near 300 K, some in PBEsol, crystals that were too anharmonic for this method or had imaginary modes came out at 0.3 to 4 times the measured value."}, "notes": ["The crystal is taken as perfectly ordered, and any mixing of its elements on one kind of site, as in a solid solution, would usually lower the conductivity, and greatly if their masses differ widely.", "Wavevectors q are in the reciprocal axes of the conventional cell. After ≡ comes the shortest equivalent one.", "The remaining notes are on the crystal's structure and ground state.", "The gap in r²SCAN+rVV10 is typically 20 to 30% too narrow, by our tests."], "caution": "Some of these results are doubtful; see the notes after them.", "structure": {"cell": {"a": 6.558, "b": 14.485, "c": 6.253}, "sites": [["K", "8j", 0.2361, 0.1764, 0], ["Na", "4a", 0, 0, 0.25], ["Al", "4b", 0.5, 0, 0.25], ["P", "8j", 0.1989, 0.4079, 0]], "relaxed_in": "r²SCAN+rVV10", "starting_structure": "a calculated one from the Materials Project"}, "values": {"conductivity_W_per_m_K": null}, "ground_state": {"method": "r²SCAN+rVV10", "program": "dft", "energy_above_hull_meV_per_atom": 0, "magnetic_order": "none"}, "notes_on_the_results": {"notes": ["The conductivity isn't settled, since in displacements as large as thermal motion's at 600 K the cubic forces are 31.8% of the harmonic ones, and we trust force constants of the lattice at rest only up to 30%. Its phonons' widths are on average 4.0% of their frequencies. The fitted force constants give no imaginary phonon.", "The solution itself came to 1.53 W/(m K), as a mean over directions. That and the figures below may be far off, and count as no values. In our tests, crystals that were too anharmonic mostly came out at 0.4 to 0.9 times their measured conductivities, but CuI at 4 times. The force constants were fitted to the forces in 118 randomly displaced supercells, with Born charges found by perturbation theory with r²SCAN.", "By direction, the solution came to 1.53 W/(m K) along a, 0.98 along b and 2.09 along c.", "The heat capacity is 1.64 MJ/(m³ K). In displacements as large as classical thermal motion's, the cubic forces are 32% of the harmonic ones. The strongest bonds set that figure, which says little of a loosely held atom. Over all the modes, most of which carry little heat, the phonons' widths are on average 4.0% of their frequencies. Four-phonon collisions make 15% of the scattering of those that carry the heat.", "Half of the heat is carried by phonons below 53 cm⁻¹, and nine tenths below 180, in a spectrum that reaches 405. Half is carried by free paths of over 12 nm, in modes that hold 1.2% of the heat capacity. Half is carried by phonons that are faster than 2.6 km/s, and half by those that live longer than 3.7 ps. These medians follow whichever modes still carry the heat, so more scattering can raise them. Those figures are of the mean over directions. In the worst one, half of the heat is carried by modes that hold 0.39% of the heat capacity, and the carriers' velocities have a median component that way of 1.8 km/s, and their lifetimes a median of 4.6 ps. In the best, those are 0.99%, 2.2 km/s and 3.1 ps.", "By frequency, in steps of 50 cm⁻¹ from zero, the shares of the heat are 47, 26, 12, 6, 3 and 1%, with 5% above 300. By branch, counted from the lowest at each wavevector, the first 6 carry 23, 25, 21, 1, 1 and 1%, and the other 30 together 28%.", "These are the 8 modes with the largest shares of the heat on this mesh of 810 wavevectors, each with its number of equivalent wavevectors, its frequency, speed and lifetime, and their joint share: branch 3 at q = (0, 0, 1/9), ×2, 34 cm⁻¹, 5.7 km/s, 12 ps, 2.2%; branch 3 at q = (0, 1/5, 1/9), ×4, 39 cm⁻¹, 5.2 km/s, 9.0 ps, 2.1%; branch 2 at q = (1/9, 0, 0), ×2, 21 cm⁻¹, 3.6 km/s, 29 ps, 1.9%; branch 3 at q = (1/9, 1/5, 1/9), ×8, 48 cm⁻¹, 5.1 km/s, 5.0 ps, 1.9%; branch 2 at q = (0, 1/5, 1/9), ×4, 25 cm⁻¹, 3.4 km/s, 17 ps, 1.7%; branch 2 at q = (1/9, 1/5, 0), ×4, 24 cm⁻¹, 3.4 km/s, 18 ps, 1.7%; branch 3 at q = (1/9, 0, 1/9), ×4, 45 cm⁻¹, 5.2 km/s, 6.8 ps, 1.6%; branch 2 at q = (0, 0, 1/9), ×2, 22 cm⁻¹, 3.6 km/s, 23 ps, 1.6%. The modes nearest Γ also stand for the longer waves that the mesh misses, so their shares, and those of the lowest frequencies, depend on the mesh.", "It would be 16% higher without four-phonon scattering, the same with one isotope of each element, and the same by relaxation times, which treat every collision as resisting the flow. Tunnelling between modes gives 14% of it, or 0.22 W/(m K), which is left out of the shares of the heat above. Our own correction for the longest sound waves, which phono3py's mesh samples poorly, gives 10% of the conductivity. In grains of 100 nm, whose walls scatter every phonon, it is 1.30 W/(m K), or 85% as much. That includes 0.22 W/(m K) of tunnelling, which was calculated again with the walls' scattering added to the modes' widths. Of the heat in those grains, tunnelling aside, half is carried below 62 cm⁻¹ and nine tenths below 195, and the lowest three branches carry 63%. With tunnelling, the conductivity within such a grain is 1.29 W/(m K) along a, 0.81 along b and 1.80 along c. Tunnelling isn't calculated again for the mean values without four-phonon scattering and with one isotope of each element, but is held at 0.22 W/(m K).", "By the fitted force constants, the lowest optical mode at Γ is 92 cm⁻¹, moving the atoms mostly along c, with 100% of its kinetic energy on K; and the lowest mode of the waves that double the cell, at the zone-boundary point q = (0, 0, 1) ≡ (0, 1, 0), is 43 cm⁻¹, moving the atoms mostly along a, with 38% of its kinetic energy on P, 30% on K, 17% on Al and 15% on Na. A mode can be low because its atoms are heavy, so these shares needn't show which atom is held most loosely.", "A separate calculation of its harmonic spectrum, by frozen waves, found no imaginary mode at its own wavevectors."]}, "run_times": {"this_property": ["Drawing of randomly displaced supercells: 2 s on 4 vCPUs (AMD EPYC).", "r²SCAN+rVV10 single point, 122 runs: from 5 s (48 atoms, 4 k-points) to 21 s (60 atoms, 2×2×2 k-mesh) on 16 vCPUs, summing to 20 min.", "r²SCAN DFPT permittivity and Born charges with their ground state (12 atoms, 48 k-points, further k-points of its own for the field's response): 14 s on 16 vCPUs (AMD EPYC).", "phono3py and FourPhonon, phonon Boltzmann transport with three-phonon scattering and randomly sampled four-phonon processes, after a fit of force constants to given forces (12 atoms, 810 three-phonon q-points): 2.9 min on 16 vCPUs (AMD EPYC).", "Together these used 6.2 vCPU-hours."]}}